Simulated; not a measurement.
{"formula": "Na3Eu2(BO3)3", "space_group": "Amm2", "property": "electric field gradients and quadrupole couplings", "method": {"name": "r²SCAN", "program": "dft", "known_error": "In our tests on 74 crystals, none a known magnet or with a U, 83 quadrupole couplings lay typically 10% from the measured ones, but small ones can be far off, and in four salts with nearly degenerate d orbitals Fe's Mössbauer splittings were mostly 1.6 to 3 times too large."}, "notes": ["The gradients are for atoms at rest. Vzz is the tensor's principal value of largest size. A coupling is the size of eQVzz/h, for the isotope's tabulated quadrupole moment Q (Stone, IAEA, INDC(NDS)-0833, 2021). A site's number counts its element's sites in the structure's order.", "Spin–orbit coupling is left out, which can move the gradients at and beside Eu. In our tests it moved some heavy elements' by next to nothing, and Bi's in Bi₂Se₃ by over half.", "The gradients are those of the magnetic state, whose order, uneven filling of the orbitals or slight distortion can give a site a gradient or an asymmetry that the structure's symmetry forbids. Where it makes a site's atoms differ, the largest is given. An NQR line leaves out the hyperfine field of that order, which would split it.", "The remaining notes are on the crystal's structure and ground state.", "r²SCAN puts Eu's filled 4f levels too high, which narrows the gap of a compound of divalent Eu or closes it, and its volume can be 5% too small. It also binds trivalent Eu too weakly, by about 0.6 eV for each Eu atom beyond its usual error, in our test against measurement.", "Beside the open 4f shell of trivalent Ce, Eu or Yb, the gap in r²SCAN usually opens at the 4f levels, and was 4 to 8 times too narrow in our tests on five oxides.", "r²SCAN can choose the wrong magnetic order, or give one to a crystal that really has none."], "caution": "Some of these results are doubtful; see the notes after them.", "values": {"sites": {"Na1": {"Vzz_1e21_V_per_m2": -1.13, "asymmetry": 0.11, "isotope": "23Na", "quadrupole_coupling_size_MHz": 2.84, "highest_NQR_line_MHz": 1.42}, "Na2": {"Vzz_1e21_V_per_m2": -1.31, "asymmetry": 0.13, "isotope": "23Na", "quadrupole_coupling_size_MHz": 3.3, "highest_NQR_line_MHz": 1.66}, "Na3": {"Vzz_1e21_V_per_m2": -1.42, "asymmetry": 0.38, "isotope": "23Na", "quadrupole_coupling_size_MHz": 3.56, "highest_NQR_line_MHz": 1.82}, "Eu": {"Vzz_1e21_V_per_m2": null}, "B1": {"Vzz_1e21_V_per_m2": 2.55, "asymmetry": 0.02, "Vzz_axis": "along a", "isotope": "11B", "quadrupole_coupling_size_MHz": 2.5, "highest_NQR_line_MHz": 1.25}, "B2": {"Vzz_1e21_V_per_m2": 2.69, "asymmetry": 0.11, "Vzz_axis": "at 88° to its shortest bond (to O)", "isotope": "11B", "quadrupole_coupling_size_MHz": 2.64, "highest_NQR_line_MHz": 1.32}, "O1": {"Vzz_1e21_V_per_m2": -4.74, "asymmetry": 0.9, "isotope": "17O", "quadrupole_coupling_size_MHz": 2.93, "highest_NQR_line_MHz": 0.787}, "O2": {"Vzz_1e21_V_per_m2": -3.86, "asymmetry": 0.87, "isotope": "17O", "quadrupole_coupling_size_MHz": 2.39, "highest_NQR_line_MHz": 0.646}, "O3": {"Vzz_1e21_V_per_m2": -5.48, "asymmetry": 0.66, "isotope": "17O", "quadrupole_coupling_size_MHz": 3.39, "highest_NQR_line_MHz": 0.95}, "O4": {"Vzz_1e21_V_per_m2": -3.88, "asymmetry": 0.97, "isotope": "17O", "quadrupole_coupling_size_MHz": 2.4, "highest_NQR_line_MHz": 0.639}}}, "structure": {"cell": {"a": 5.082, "b": 11.115, "c": 6.96}, "sites": [["Na", "2a", 0, 0, 0], ["Na", "2a", 0, 0, 0.4311], ["Na", "2b", 0.5, 0, 0.6833], ["Eu", "4e", 0.5, 0.2134, 0.3188], ["B", "2b", 0.5, 0, 0.0977], ["B", "4d", 0, 0.2207, 0.6407], ["O", "2b", 0.5, 0, 0.2965], ["O", "4d", 0, 0.1671, 0.2206], ["O", "4e", 0.5, 0.1067, 0.9998], ["O", "8f", 0.2357, 0.1623, 0.608]], "relaxed_in": "r²SCAN", "starting_structure": "a guess, made by putting other elements into another crystal's structure, and relaxing or resizing it with learned potentials"}, "ground_state": {"method": "r²SCAN", "program": "dft", "energy_above_hull_meV_per_atom": 15, "magnetic_order": "antiferromagnetic", "kind_of_order_is_decided_in_this_method": false}, "notes_on_the_results": {"notes": ["In 10²¹ V/m², Vzz comes out as +17.6 (asymmetry 0.92) at Eu. That isn't given as a value, since the f shell isn't half full, and this calculation can't be relied on for which of its orbitals are filled.", "By Löwdin's projections, B1's p orbital along the axis of Vzz holds 0.60 electrons, and the two across it 0.66 each on average; B2's p orbital along the axis of Vzz holds 0.56 electrons, and the two across it 0.65 each on average. These counts move charge from anions to cations, so they compare only between sites with like neighbours, and to about 0.03 electron. In our tests an imbalance of under 0.2 electron followed the gradient poorly.", "Where the asymmetry is near 1, Vzz's sign and axis say little.", "The remaining notes are on the crystal's structure and ground state.", "Its Eu has a moment of about 6 μB, which marks it as trivalent, or nearly so. The real trivalent ion has no moment in its ground state, since its orbital moment, which is left out here, cancels its spin. r²SCAN also puts its one empty majority-spin 4f level at or just above the Fermi level, which closes any real gap or makes it far too narrow.", "The magnetic order is undecided, since the states that were compared may fill their orbitals differently."]}, "run_times": {"this_property": ["r²SCAN single point with electric field gradients (34 atoms, 96 k-points, spin-polarised): 40 s on 16 vCPUs (AMD EPYC).", "r²SCAN single point (34 atoms, 96 k-points, spin-polarised): 2.3 min on 16 vCPUs (Intel Xeon).", "Together these used 47 vCPU-minutes."]}}